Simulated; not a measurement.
{"formula": "KAgZrTeSeS", "space_group": "P2_1/m", "property": "Bader charges", "method": {"name": "r²SCAN+rVV10, with Bader's analysis of the density", "program": "our DFT code", "known_error": "In our tests on over 100 crystals, our DFT code's and VASP's mean charges of an element differed by 0.01 e in the median, and by about 0.3 e at most, in perchlorates, where our DFT code's match a calculation with all the electrons."}, "notes": ["A Bader charge is not an oxidation state: in a salt it's usually smaller, and in an alloy it also counts how the atoms share the space.", "Our own script averages the atoms' charges, and gives any maximum of the density on a bond between two like atoms of a non-metal or metalloid to those atoms.", "The values leave out spin–orbit coupling.", "The remaining notes are on the crystal's structure and ground state.", "r²SCAN+rVV10 puts Cu's and Ag's filled d levels too high, so such a compound's gap is typically 0.6 to 1.1 eV too narrow, and can close."], "structure": {"cell": {"a": 8.338, "b": 4.005, "c": 9.989, "beta": 110.73}, "sites": [["K", "2e", 0.2169, 0.25, 0.2038], ["Ag", "2e", 0.4209, 0.25, 0.8975], ["Zr", "2e", 0.8252, 0.25, 0.345], ["Te", "2e", 0.4174, 0.25, 0.6249], ["Se", "2e", 0.7751, 0.25, 0.0665], ["S", "2e", 0.9656, 0.25, 0.6275]], "relaxed_in": "r²SCAN+rVV10", "starting_structure": "a calculated one from the Open Quantum Materials Database"}, "values": {"mean_charges_e": {"K": 0.82, "Ag": 0.13, "Zr": 2.02, "Te": -0.83, "Se": -0.91, "S": -1.22}, "mean_basin_volumes_Å3": {"K": 21.4, "Ag": 19.9, "Zr": 13.6, "Te": 39.3, "Se": 33.1, "S": 28.6}}, "ground_state": {"method": "r²SCAN+rVV10", "program": "our DFT code", "energy_above_hull_meV_per_atom": 7, "magnetic_order": "none"}, "run_times": {"this_property": ["Our DFT code, r²SCAN+rVV10 single point with Bader charges (12 atoms, 120 k-points): 18 s on 16 vCPUs (Intel Xeon)."]}}